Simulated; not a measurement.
{"formula": "YCu4Au8", "space_group": "I4/mmm", "property": "plasma frequency and Fermi velocity", "method": {"name": "r²SCAN", "program": "The DFT code and BoltzTraP2 26.3.1", "known_error": "In our tests on 28 metals, its plasma frequencies missed the measured ones by 13% in the median and were mostly too high, most of all in the magnets Fe and FeSn, at 1.7 and 2.6 times the measured."}, "notes": ["BoltzTraP2 interpolated the bands from 714 irreducible k-points. The sums over the Fermi surface are at 300 K, without spin–orbit coupling. The plasma frequency is Drude's, unscreened. All electrons are taken to have one mean free path λ, which isn't calculated. Correlations that make electrons heavier are left out."], "values": {"plasma_frequency_eV": 5.03, "rms_fermi_velocity_1e5_m_per_s": 7.49, "resistivity_times_mean_free_path_1e-16_ohm_m2": 15.5, "lowest_plasma_frequency_eV": 4.48, "highest_plasma_frequency_eV": 5.28, "resistivity_times_mean_free_path_along_best_axis_1e-16_ohm_m2": 14.6, "resistivity_times_mean_free_path_along_worst_axis_1e-16_ohm_m2": 17.9}, "structure": {"cell": {"a": 9.082, "c": 5.243}, "sites": [["Y", "2a", 0, 0, 0], ["Cu", "8f", 0.25, 0.25, 0.25], ["Au", "8i", 0.3356, 0, 0], ["Au", "8j", 0.2813, 0.5, 0]], "relaxed_in": "r²SCAN", "starting_structure": "a calculated one from the Alexandria database"}, "ground_state": {"method": "r²SCAN", "program": "dft", "energy_above_hull_meV_per_atom": 0, "magnetic_order": "none"}, "notes_on_the_results": {"notes": ["The plasma frequency is 5.28 eV in the ab plane and 4.48 along c, with a root mean square of 5.03. On their own k-mesh, these sums have 0.29 states per eV and atom at the Fermi level.", "The resistivity times λ is 14.6 × 10⁻¹⁶ Ω m² in the ab plane and 17.9 along c, with a harmonic mean of 15.5."]}, "run_times": {"this_property": ["r²SCAN single point with band energies (13 atoms, 256 k-points, bands at 46 k-points): 38 s on 4 vCPUs (Intel Xeon).", "r²SCAN single point with band energies, 6 runs (13 atoms, 256 k-points): from 13 s (bands at 120 k-points) to 38 s (bands at 714 k-points) on 16 vCPUs (AMD EPYC), summing to 2.6 min.", "BoltzTraP2, band interpolation and Boltzmann transport, 4 runs (13 atoms): from 8 s (6 bands, 46 irreducible k-points) to 10 s (6 bands, 714 irreducible k-points) on 4 vCPUs (Intel Xeon), summing to 36 s.", "Together these used 47 vCPU-minutes."]}}